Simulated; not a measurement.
{"formula": "K2CrO4", "space_group": "Pnma", "property": "relaxed structure and ground state", "method": {"name": "MS2", "program": "VASP 6.6.1", "in_general": "The crystal is relaxed with density functional theory in VASP, a plane-wave PAW code, using MS2, a meta-GGA functional, with spin. DFT starts from a learned potential's guess (PET-MAD or PET-OMat) where that lies near the starting structure, and from the starting structure too where the guess goes far. A few collinear magnetic orders are tried wherever a moment survives, and the relaxation keeps the starting symmetry unless such an order lowers it. All this is at 0 K, for perfectly ordered crystals, without zero-point energy, spin–orbit coupling, a Hubbard U or long-range dispersion forces. VASP gives the energies, forces and stresses, and our own optimiser moves the atoms and the cell, with the stress corrected for the finite cutoff. In our tests, runs on one structure settled in states up to 0.17 eV per atom apart, and volumes were up to 8% too small."}, "values": {"volume_Å3_per_atom": 16.68, "density_g_per_cm3": 2.76, "formation_energy_eV_per_atom": -2.023, "band_gap_eV": 3.32, "least_direct_gap_eV": 3.32, "magnetic_order": "none"}, "structure": {"cell": {"a": 7.647, "b": 5.881, "c": 10.387}, "sites": [["K", "4c", 0.011, 0.25, 0.1981], ["K", "4c", 0.3359, 0.25, 0.9174], ["Cr", "4c", 0.272, 0.25, 0.5781], ["O", "4c", 0.1985, 0.25, 0.4289], ["O", "4c", 0.4862, 0.25, 0.5792], ["O", "8d", 0.1981, 0.0219, 0.6517]], "relaxed_in": "MS2", "starting_structure": "a measured one from the Crystallography Open Database", "before_relaxation": {"space_group": "Pnma", "cell": {"a": 7.663, "b": 5.922, "c": 10.388}, "sites": [["K", "4c", 0.0111, 0.25, 0.1998], ["K", "4c", 0.3346, 0.25, 0.9145], ["Cr", "4c", 0.271, 0.25, 0.5794], ["O", "4c", 0.1976, 0.25, 0.43], ["O", "4c", 0.4845, 0.25, 0.58], ["O", "8d", 0.1978, 0.0233, 0.6529]]}}, "measured": ["Measured at an unlisted temperature: a = 7.663 Å, b = 5.922 Å and c = 10.388 Å (McGinnety, Acta Crystallographica B, 1972; COD 9007570). The relaxed volume is 0.9% smaller. In the measured cell, the relaxed fractional coordinates put every atom within 0.04 Å of its measured place."], "notes_on_the_results": {"notes": ["Relaxed K₂CrO₄: space group Pnma, 28 atoms in the primitive cell, 16.68 Å³ per atom, 2.76 g/cm³", "Neighbours: K1 has 9 O at 2.73 to 3.19 Å. K2 has 10 O at 2.67 to 3.24 Å [1 more O at 3.70 Å]. Cr has 4 O (3 at 1.64 and 1 at 1.65 Å) [CrO₄ tetrahedron]. O1 has 1 Cr at 1.65 Å and 5 K at 2.73 to 3.20 Å. O2 has 1 Cr at 1.64 Å and 4 K (1 at 2.67, 1 at 2.89 and 2 at 3.19 Å). O3 has 1 Cr at 1.64 Å and 5 K at 2.75 to 3.24 Å. The shortest K–Cr distance is 3.34 Å and K–K 3.83 Å.", "Formation energy: −2.023 eV per atom, from bcc K (space group Im-3m), antiferromagnetic bcc Cr (space group Im-3m) and O₂ molecules.", "Magnetism: no moments survive from a start with parallel spins.", "Band gap (MS2): 3.32 eV, direct, at Γ."]}, "run_times": {"this_calculation": ["The learned potential PET-OMat, first guess at the structure, which DFT may not use (28 atoms): 11 s on 4 vCPUs (AMD EPYC).", "VASP, MS2 single point (28 atoms, 12 k-points, spin-polarised, light settings): 13 min on 4 vCPUs (Intel Xeon).", "VASP, MS2 single point (28 atoms, 54 k-points): 9.4 min on 16 vCPUs (AMD EPYC).", "The learned potential PET-OMat, finite-difference Hessian to precondition DFT's relaxation (28 atoms): 13 s on 4 vCPUs (AMD EPYC).", "VASP, MS2 relaxation (28 atoms, 12 k-points, 3 steps): 11 min on 16 vCPUs (AMD EPYC).", "VASP, MS2 single point with band energies (28 atoms, 24 k-points, bands at 72 k-points): 25 min on 16 vCPUs (AMD EPYC).", "Together these used 13 vCPU-hours."]}}